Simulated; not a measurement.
{"case": "S in place of Ge or Si at the interface of Ge on Si(110)", "method": "The results below are calculated by density functional theory, and not measured. Each follows the name of its functional. The learned potential PET-MAD relaxed 187 starting structures. From its lowest, undistorted sites, forms found in other regions and displacements of the best, r²SCAN in our DFT code (PAW, 500 eV, Gaussian smearing of 0.1 eV) relaxed 39 to 0.02 eV/Å on a shifted 3×3 k-mesh, and gave the listed sites' values on 9×6. The cell keeps the clean superlattice's size. HSE06, also in our DFT code, ran on the whole cell at r²SCAN's structures. Its value is its difference from r²SCAN on 3×3, added to r²SCAN's. Taking that on 2×2 instead moves the energies and shifts that are given by up to 0.01 eV. Band edges are the bulk crystal's in the same functional, placed in the cell by the potential at its atoms. For the lower density, only each region's lowest site, and any undistorted rival of a distorted one, were relaxed again by r²SCAN in a wider cell, with spin where they had it and values on 4×4. The meshes leave a change of under about 0.03 eV between the densities unresolved. A site has spin only where a moment is given. Nothing has spin–orbit coupling.", "check_against_measurements": "Eight partition energies, of B, P and As between Si or Ge and SiGe and of Be and Zn at junctions on GaAs and InP, were compared with values worked out from measured concentrations, after scaling to the measured alloy where that differed. r²SCAN had the preferred side right in all eight and missed them by 0.05 eV (root mean square), and HSE06 by 0.07 eV, against 0.12 eV for guessing no preference. Arsenic was tested only against Ge, and the values on Si are means over two ordered alloys, of which that with 25% Ge gave P no preference. No measurement tested the segregation energies to the interface itself, the shifts, the offsets, any interstitial, any other dopant or host, or any other sort of junction.", "numerical_checks": "In 13 cases at such junctions, r²SCAN single points in VASP came within 0.02 eV of our DFT code's for one segregation energy each and any shift, and a finer k-mesh moved those by up to 0.02 eV. A longer search found no lower site for that energy. In eight more, with Li, Na, Cu, Br, Tl, Pb, Sc and Cd, r²SCAN in VASP came within 0.03 eV.", "limits": "This is one ordered interface at 0 K, with one dopant atom in each cell. It has no steps, dislocations, vacancies, clusters or second phases, which can dominate a real sample, and nothing tests whether so much of the dopant would dissolve.", "interface": "Calculated figures here are r²SCAN's, unless another method is named. The cell is a coherent (110) superlattice of 27 Å of Si and 29 Å of Ge, in the diamond structure, at r²SCAN's lattice constant of Si (a = 5.444 Å). The Ge is compressed by 4.1% in the plane. In r²SCAN the clean cell has a gap of only 0.04 eV on a k-mesh through Γ, so a small shift of the bands can move charge between the layers. The strained Ge's own valence and conduction bands overlap slightly in r²SCAN. The atoms and the period were relaxed in r²SCAN from the ideal lattice's sites. No intermixed or stepped interface was tried, and there are no dislocations.", "definitions": "The segregation energy is that of the cell with S on the lowest site found at the interface, less that with it on the lowest found in one side's interior, both in place of Ge or Si. It is negative where the dopant prefers the interface, which reaches from about 5.0 Å under the boundary to 4.1 Å over it. The boundary is the height at which Si, below, meets Ge. The energies in sites count from that lowest site at the interface. Every cell is neutral and has one dopant, so in an interior too the dopants form a sheet. Its carriers can pass to the other side, 1 to 2 nm away, so that reference isn't a bulk crystal's at a set Fermi level. The shift is the rise that the dopant gives to the bands of Ge against those of Si, from the electrostatic potential at each side's deep atoms, followed along its slope to the boundary. Only one of the cell's two interfaces is doped. An offset is the edge of Ge less that of Si. S was also tried as an interstitial, with DFT only where the potential put that near the lowest. Sites that replace different atoms are compared at the chemical potentials that the crystals Si and Ge set.", "dopant_density_in_1e14_per_cm2": 1.59, "segregation_energy_eV": {"from the interior of Si": {"r2SCAN": -0.19, "HSE06": -0.39}, "from the interior of Ge": {"r2SCAN": -0.01, "HSE06": 0.01}}, "band_offset_shift_eV": {"r2SCAN": null, "HSE06": null}, "lowest_site_at_the_interface": {"relaxed_in": "r2SCAN", "place": "the first atomic layer of Ge", "sort": "in place of Ge", "height_over_the_boundary_A": 0.3, "neighbours": "1 Si at 2.20 Å and 2 Ge at 2.37 to 2.39 Å", "replaces_atom": 85, "moved_off_that_site_A": 0.8}, "partition_energy_eV": {"inside Ge less inside Si": {"r2SCAN": -0.18, "HSE06": -0.39}}, "band_offsets_eV": {"r2SCAN": {"clean": {"valence": 0.85, "conduction": 0.02}}, "HSE06": {"clean": {"valence": 0.9, "conduction": -0.02}}}, "at_a_lower_density_in_r2SCAN": {"dopant_density_in_1e14_per_cm2": 0.8, "segregation_energy_eV": {"from the interior of Si": -0.18, "from the interior of Ge": 0.07}, "band_offset_shift_eV": null, "neighbours_at_the_interface": "4 Ge at 2.36 to 2.72 Å"}, "over_all_sorts_of_site_in_r2SCAN": {"lowest_sort": {"at the interface": "in place of Ge", "inside Si": "as an interstitial", "inside Ge": "in place of Ge"}, "segregation_energy_eV": {"from the interior of Si": -0.13, "from the interior of Ge": -0.01}, "band_offset_shift_eV": null}, "sites": [{"relaxed_in": "r2SCAN", "place": "the interior of Si", "sort": "as an interstitial", "height_over_the_boundary_A": -15.0, "neighbours": "2 Si at 2.09 to 2.11 Å", "largest_move_of_another_atom_A": 0.6, "counts_as_the_interface": false, "energy_eV": {"r2SCAN": 0.2}}, {"relaxed_in": "r2SCAN", "place": "the interior of Si", "sort": "in place of Si", "height_over_the_boundary_A": -14.4, "neighbours": "4 Si at 2.44 to 2.47 Å", "replaces_atom": 37, "counts_as_the_interface": false, "energy_eV": {"r2SCAN": 0.19}}, {"relaxed_in": "r2SCAN", "place": "the interior of Si", "sort": "as an interstitial", "height_over_the_boundary_A": -13.4, "neighbours": "2 Si at 2.10 to 2.11 Å", "largest_move_of_another_atom_A": 0.6, "counts_as_the_interface": false, "energy_eV": {"r2SCAN": 0.13}}, {"relaxed_in": "r2SCAN", "place": "the interior of Si", "sort": "in place of Si", "height_over_the_boundary_A": -12.5, "neighbours": "4 Si at 2.44 to 2.47 Å", "replaces_atom": 43, "counts_as_the_interface": false, "energy_eV": {"r2SCAN": 0.19, "HSE06": 0.39}}, {"relaxed_in": "r2SCAN", "place": "the fifth atomic layer of Si", "sort": "in place of Si", "height_over_the_boundary_A": -8.7, "neighbours": "4 Si at 2.43 to 2.47 Å", "replaces_atom": 55, "counts_as_the_interface": false, "energy_eV": {"r2SCAN": 0.2}}, {"relaxed_in": "r2SCAN", "place": "the third atomic layer of Si", "sort": "in place of Si", "height_over_the_boundary_A": -4.8, "neighbours": "4 Si at 2.44 to 2.47 Å", "replaces_atom": 67, "counts_as_the_interface": true, "energy_eV": {"r2SCAN": 0.2}, "band_offset_shift_eV": {"r2SCAN": null}}, {"relaxed_in": "r2SCAN", "place": "the first atomic layer of Si", "sort": "in place of Si", "height_over_the_boundary_A": -1.7, "neighbours": "3 Si at 2.24 to 2.29 Å", "replaces_atom": 79, "moved_off_that_site_A": 0.8, "counts_as_the_interface": true, "energy_eV": {"r2SCAN": 0.14}, "band_offset_shift_eV": {"r2SCAN": null}}, {"relaxed_in": "r2SCAN", "place": "the first atomic layer of Si", "sort": "in place of Si", "height_over_the_boundary_A": -1.3, "neighbours": "3 Si at 2.30 to 2.34 Å", "replaces_atom": 79, "moment_muB": {"r2SCAN": 0.6}, "counts_as_the_interface": true, "energy_eV": {"r2SCAN": 0.17}, "band_offset_shift_eV": {"r2SCAN": null}}, {"relaxed_in": "r2SCAN", "place": "the first atomic layer of Ge", "sort": "in place of Ge", "height_over_the_boundary_A": 0.3, "neighbours": "1 Si at 2.20 Å and 2 Ge at 2.37 to 2.39 Å", "replaces_atom": 85, "moved_off_that_site_A": 0.8, "counts_as_the_interface": true, "energy_eV": {"r2SCAN": 0.0, "HSE06": 0.0}, "band_offset_shift_eV": {"r2SCAN": null, "HSE06": null}}, {"relaxed_in": "r2SCAN", "place": "the second atomic layer of Ge", "sort": "in place of Ge", "height_over_the_boundary_A": 2.7, "neighbours": "3 Ge at 2.34 to 2.40 Å", "replaces_atom": 91, "counts_as_the_interface": true, "energy_eV": {"r2SCAN": 0.07, "HSE06": 0.12}, "band_offset_shift_eV": {"r2SCAN": null, "HSE06": null}}, {"relaxed_in": "r2SCAN", "place": "the interior of Ge", "sort": "in place of Ge", "height_over_the_boundary_A": 12.5, "neighbours": "3 Ge at 2.31 to 2.36 Å", "replaces_atom": 121, "moved_off_that_site_A": 1.0, "counts_as_the_interface": false, "energy_eV": {"r2SCAN": 0.01, "HSE06": -0.01}}, {"relaxed_in": "r2SCAN", "place": "the interior of Ge", "sort": "in place of Ge", "height_over_the_boundary_A": 14.1, "neighbours": "3 Ge at 2.31 to 2.36 Å", "replaces_atom": 121, "moved_off_that_site_A": 0.9, "counts_as_the_interface": false, "energy_eV": {"r2SCAN": 0.02}}], "change_in_an_electrons_potential_energy": {"about": "In r²SCAN, with the dopant on that lowest site: the median over the other atoms in slices of 4 Å, against the deep atoms of Si.", "height_over_the_boundary_A": [-25, -21, -17, -13, -10, -6, -2, 2, 6, 10, 14, 18, 23, 27], "eV": [0.05, 0.04, 0.02, 0.01, -0.02, -0.06, -0.15, -0.09, 0.16, 0.14, 0.12, 0.09, 0.08, 0.06]}, "why_null": ["For r²SCAN's shift, HSE06's shift, the lower density's shift, the shift over all sorts of site and a shift in sites: the doped cell has a partly filled band or bent bands, so that the shift depends on where it's read."], "structures": {"about": "Cartesian positions in Å, both relaxed in r²SCAN. The doped one has the lowest site at the interface, and began from PET-MAD's relaxed structure. Atoms count from 1.", "cell": [[6.668, 0.0, 0.0], [0.0, 9.4299, 0.0], [0.0, 0.0, 55.6069]], "boundary_z": 26.69, "clean": ["Si -0.008 0.008 0.714", "Si 2.214 3.151 0.714", "Si 4.436 6.295 0.714", "Si 4.455 8.639 0.714", "Si 0.010 2.352 0.714", "Si 2.232 5.495 0.714", "Si 1.113 8.643 2.623", "Si 3.336 2.357 2.623", "Si 5.559 5.500 2.623", "Si 3.331 0.003 2.623", "Si 5.554 3.147 2.623", "Si 1.109 6.290 2.623", "Si 4.445 8.645 4.545", "Si -0.001 2.358 4.545", "Si 2.222 5.502 4.545", "Si -0.001 0.001 4.545", "Si 2.222 3.145 4.545", "Si 4.444 6.288 4.545", "Si 3.334 0.001 6.469", "Si 5.557 3.144 6.469", "Si 1.111 6.287 6.470", "Si 1.111 8.645 6.469", "Si 3.333 2.359 6.469", "Si 5.556 5.502 6.469", "Si -0.001 0.000 8.394", "Si 2.222 3.144 8.394", "Si 4.445 6.287 8.394", "Si 4.444 8.645 8.394", "Si -0.001 2.358 8.394", "Si 2.222 5.501 8.394", "Si 1.110 8.644 10.318", "Si 3.333 2.358 10.318", "Si 5.556 5.501 10.318", "Si 3.333 0.000 10.319", "Si 5.556 3.143 10.319", "Si 1.111 6.287 10.319", "Si 4.444 8.644 12.243", "Si -0.001 2.357 12.243", "Si 2.222 5.501 12.243", "Si 0.000 0.000 12.243", "Si 2.223 3.144 12.243", "Si 4.445 6.287 12.243", "Si 3.333 0.000 14.168", "Si 5.556 3.143 14.168", "Si 1.110 6.286 14.168", "Si 1.110 8.644 14.168", "Si 3.332 2.357 14.168", "Si 5.555 5.501 14.168", "Si -0.001 0.000 16.092", "Si 2.222 3.143 16.092", "Si 4.445 6.287 16.092", "Si 4.444 8.644 16.092", "Si -0.001 2.357 16.092", "Si 2.222 5.501 16.092", "Si 1.110 8.644 18.017", "Si 3.333 2.357 18.017", "Si 5.555 5.500 18.017", "Si 3.333 0.000 18.017", "Si 5.556 3.143 18.016", "Si 1.111 6.286 18.017", "Si 4.444 8.644 19.941", "Si -0.001 2.357 19.941", "Si 2.221 5.500 19.941", "Si -0.001 -0.001 19.941", "Si 2.222 3.143 19.941", "Si 4.444 6.286 19.941", "Si 3.334 0.000 21.865", "Si 5.556 3.143 21.866", "Si 1.110 6.287 21.866", "Si 1.111 8.644 21.865", "Si 3.334 2.357 21.865", "Si 5.556 5.500 21.865", "Si -0.004 0.001 23.787", "Si 2.219 3.144 23.787", "Si 4.442 6.288 23.787", "Si 4.447 8.641 23.787", "Si 0.001 2.354 23.787", "Si 2.224 5.498 23.788", "Si 1.119 8.637 25.697", "Si 3.342 2.350 25.696", "Si 5.565 5.492 25.696", "Si 3.324 0.006 25.696", "Si 5.546 3.148 25.696", "Si 1.101 6.293 25.696", "Ge 4.414 8.664 27.679", "Ge -0.031 2.378 27.678", "Ge 2.192 5.520 27.678", "Ge 0.029 -0.022 27.678", "Ge 2.251 3.121 27.678", "Ge 4.474 6.265 27.678", "Ge 3.356 -0.017 29.737", "Ge 5.579 3.126 29.737", "Ge 1.133 6.270 29.737", "Ge 1.086 8.660 29.737", "Ge 3.309 2.374 29.737", "Ge 5.531 5.516 29.737", "Ge 0.020 -0.015 31.788", "Ge 2.242 3.128 31.788", "Ge 4.465 6.271 31.787", "Ge 4.422 8.659 31.788", "Ge -0.024 2.372 31.788", "Ge 2.199 5.515 31.788", "Ge 1.089 8.659 33.836", "Ge 3.311 2.373 33.836", "Ge 5.534 5.515 33.836", "Ge 3.354 -0.014 33.837", "Ge 5.576 3.128 33.837", "Ge 1.131 6.272 33.836", "Ge 4.422 8.659 35.885", "Ge -0.023 2.372 35.886", "Ge 2.199 5.515 35.885", "Ge 0.019 -0.015 35.885", "Ge 2.242 3.128 35.885", "Ge 4.465 6.272 35.885", "Ge 3.354 -0.015 37.935", "Ge 5.577 3.128 37.935", "Ge 1.131 6.272 37.934", "Ge 1.089 8.659 37.934", "Ge 3.311 2.372 37.935", "Ge 5.533 5.516 37.934", "Ge 0.020 -0.015 39.984", "Ge 2.243 3.128 39.984", "Ge 4.465 6.272 39.984", "Ge 4.423 8.659 39.984", "Ge -0.023 2.372 39.984", "Ge 2.199 5.515 39.984", "Ge 1.089 8.659 42.033", "Ge 3.311 2.372 42.033", "Ge 5.534 5.515 42.033", "Ge 3.354 -0.015 42.033", "Ge 5.577 3.128 42.033", "Ge 1.131 6.272 42.033", "Ge 4.423 8.659 44.082", "Ge -0.022 2.372 44.082", "Ge 2.200 5.516 44.082", "Ge 0.021 -0.015 44.083", "Ge 2.243 3.128 44.082", "Ge 4.466 6.272 44.082", "Ge 3.355 -0.015 46.131", "Ge 5.578 3.128 46.132", "Ge 1.132 6.272 46.132", "Ge 1.090 8.659 46.132", "Ge 3.312 2.372 46.131", "Ge 5.534 5.515 46.131", "Ge 0.022 -0.014 48.181", "Ge 2.244 3.128 48.180", "Ge 4.466 6.272 48.180", "Ge 4.424 8.659 48.180", "Ge -0.021 2.373 48.180", "Ge 2.201 5.516 48.180", "Ge 1.091 8.659 50.229", "Ge 3.313 2.373 50.229", "Ge 5.535 5.516 50.229", "Ge 3.356 -0.015 50.229", "Ge 5.579 3.128 50.229", "Ge 1.133 6.271 50.229", "Ge 4.422 8.661 52.279", "Ge -0.023 2.374 52.279", "Ge 2.199 5.518 52.279", "Ge 0.024 -0.016 52.279", "Ge 2.247 3.127 52.279", "Ge 4.469 6.270 52.279", "Ge 3.365 -0.020 54.339", "Ge 5.587 3.122 54.339", "Ge 1.142 6.266 54.339", "Ge 1.082 8.665 54.339", "Ge 3.305 2.379 54.339", "Ge 5.527 5.522 54.339"], "doped": ["Si -0.017 0.010 0.698", "Si 2.206 3.153 0.698", "Si 4.429 6.296 0.698", "Si 4.449 8.639 0.696", "Si 0.003 2.353 0.696", "Si 2.226 5.496 0.696", "Si 1.114 8.641 2.600", "Si 3.336 2.354 2.601", "Si 5.559 5.497 2.600", "Si 3.330 0.002 2.603", "Si 5.552 3.145 2.603", "Si 1.107 6.288 2.603", "Si 4.451 8.640 4.517", "Si 0.006 2.353 4.519", "Si 2.228 5.496 4.518", "Si 0.004 -0.003 4.520", "Si 2.227 3.140 4.521", "Si 4.449 6.283 4.520", "Si 3.344 -0.007 6.439", "Si 5.567 3.137 6.441", "Si 1.121 6.280 6.441", "Si 1.122 8.637 6.438", "Si 3.345 2.350 6.439", "Si 5.568 5.493 6.438", "Si 0.016 -0.010 8.361", "Si 2.239 3.134 8.362", "Si 4.461 6.277 8.361", "Si 4.462 8.633 8.356", "Si 0.017 2.346 8.360", "Si 2.239 5.490 8.360", "Si 1.134 8.630 10.278", "Si 3.357 2.344 10.281", "Si 5.579 5.487 10.279", "Si 3.356 -0.013 10.277", "Si 5.579 3.130 10.283", "Si 1.133 6.273 10.283", "Si 4.474 8.627 12.193", "Si 0.028 2.340 12.202", "Si 2.251 5.484 12.202", "Si 0.028 -0.017 12.201", "Si 2.250 3.127 12.205", "Si 4.473 6.270 12.202", "Si 3.368 -0.019 14.112", "Si 5.590 3.123 14.126", "Si 1.144 6.267 14.125", "Si 1.147 8.623 14.119", "Si 3.368 2.337 14.124", "Si 5.590 5.480 14.121", "Si 0.041 -0.023 16.042", "Si 2.261 3.121 16.050", "Si 4.484 6.263 16.043", "Si 4.488 8.620 16.024", "Si 0.040 2.333 16.045", "Si 2.261 5.478 16.045", "Si 1.161 8.617 17.959", "Si 3.378 2.332 17.971", "Si 5.601 5.471 17.962", "Si 3.382 -0.024 17.939", "Si 5.602 3.115 17.970", "Si 1.154 6.261 17.970", "Si 4.507 8.612 19.840", "Si 0.049 2.325 19.893", "Si 2.269 5.473 19.893", "Si 0.059 -0.033 19.886", "Si 2.270 3.118 19.898", "Si 4.493 6.255 19.883", "Si 3.401 -0.023 21.743", "Si 5.608 3.109 21.818", "Si 1.164 6.246 21.826", "Si 1.186 8.606 21.805", "Si 3.384 2.329 21.821", "Si 5.606 5.466 21.806", "Si 0.098 -0.029 23.736", "Si 2.277 3.089 23.768", "Si 4.488 6.261 23.718", "Si 4.540 8.614 23.628", "Si 0.054 2.319 23.742", "Si 2.277 5.454 23.755", "Si 1.218 8.601 25.667", "Si 3.384 2.324 25.719", "Si 5.609 5.455 25.616", "Si 3.433 -0.030 25.513", "Si 5.588 3.115 25.647", "Si 1.142 6.258 25.660", "S 4.784 8.451 26.972", "Ge -0.061 2.414 27.687", "Ge 2.167 5.540 27.694", "Ge 0.177 -0.002 27.675", "Ge 2.283 3.093 27.732", "Ge 4.500 6.187 27.609", "Ge 3.454 -0.164 29.614", "Ge 5.485 3.184 29.735", "Ge 1.113 6.316 29.766", "Ge 1.079 8.712 29.848", "Ge 3.275 2.248 29.794", "Ge 5.495 5.613 29.780", "Ge -0.146 0.022 31.820", "Ge 2.202 3.137 31.791", "Ge 4.404 6.364 31.841", "Ge 4.228 8.751 31.859", "Ge -0.077 2.419 31.787", "Ge 2.166 5.525 31.812", "Ge 0.987 8.712 33.859", "Ge 3.248 2.403 33.863", "Ge 5.482 5.551 33.862", "Ge 3.257 0.019 33.945", "Ge 5.515 3.164 33.845", "Ge 1.076 6.319 33.847", "Ge 4.339 8.690 35.966", "Ge -0.083 2.405 35.897", "Ge 2.141 5.559 35.901", "Ge -0.066 0.016 35.918", "Ge 2.180 3.172 35.903", "Ge 4.410 6.305 35.913", "Ge 3.282 0.021 37.999", "Ge 5.521 3.158 37.950", "Ge 1.077 6.307 37.954", "Ge 1.019 8.693 37.962", "Ge 3.253 2.409 37.950", "Ge 5.481 5.545 37.957", "Ge -0.041 0.014 40.011", "Ge 2.190 3.160 40.000", "Ge 4.414 6.301 40.004", "Ge 4.363 8.688 40.029", "Ge -0.075 2.400 39.997", "Ge 2.149 5.546 39.999", "Ge 1.039 8.685 42.052", "Ge 3.265 2.400 42.045", "Ge 5.489 5.541 42.047", "Ge 3.302 0.013 42.069", "Ge 5.530 3.155 42.046", "Ge 1.085 6.299 42.048", "Ge 4.380 8.681 44.105", "Ge -0.064 2.394 44.090", "Ge 2.159 5.538 44.091", "Ge -0.024 0.008 44.098", "Ge 2.201 3.152 44.093", "Ge 4.424 6.294 44.095", "Ge 3.317 0.006 46.148", "Ge 5.541 3.148 46.138", "Ge 1.096 6.292 46.139", "Ge 1.053 8.678 46.139", "Ge 3.276 2.392 46.136", "Ge 5.500 5.534 46.137", "Ge -0.011 0.002 48.185", "Ge 2.213 3.145 48.182", "Ge 4.435 6.288 48.183", "Ge 4.394 8.674 48.187", "Ge -0.051 2.388 48.180", "Ge 2.171 5.531 48.181", "Ge 1.066 8.671 50.226", "Ge 3.289 2.385 50.224", "Ge 5.511 5.528 50.225", "Ge 3.330 -0.002 50.231", "Ge 5.553 3.141 50.227", "Ge 1.108 6.285 50.227", "Ge 4.404 8.669 52.273", "Ge -0.041 2.383 52.270", "Ge 2.181 5.526 52.270", "Ge 0.004 -0.007 52.274", "Ge 2.227 3.137 52.272", "Ge 4.450 6.280 52.273", "Ge 3.350 -0.015 54.329", "Ge 5.573 3.129 54.327", "Ge 1.128 6.272 54.327", "Ge 1.070 8.670 54.325", "Ge 3.293 2.384 54.325", "Ge 5.515 5.527 54.325"]}, "notes_on_the_results": {"warnings": ["At the interface, the lowest site is a distorted one only at the higher density, and the lower density's values take an undistorted one."]}, "run_times": ["r²SCAN relaxation in our DFT code, 42 runs (168 to 169 atoms): 146 to 836 s each on 16 vCPUs (AMD EPYC).", "search of the dopant's sites with the learned potential PET-MAD (168 atoms): 361 s on 16 vCPUs (Intel Xeon).", "r²SCAN single point in our DFT code, 24 runs (2 to 169 atoms): 4 to 513 s each on 16 vCPUs (AMD EPYC).", "r²SCAN single point in our DFT code, 17 runs (168 to 336 atoms): 218 to 778 s each on 32 vCPUs (AMD EPYC).", "r²SCAN relaxation in our DFT code, 6 runs (168 to 336 atoms): 156 to 760 s each on 32 vCPUs (AMD EPYC).", "r²SCAN single point in our DFT code (168 atoms): 1,136 s on 60 vCPUs (Intel Xeon).", "HSE06 single point in our DFT code, 5 runs (168 atoms): 174 to 424 s each on 60 vCPUs (AMD EPYC, Intel Xeon).", "HSE06 single point in our DFT code, 2 runs (2 atoms): 7 to 10 s each on 16 vCPUs (AMD EPYC).", "HSE06 single point in our DFT code, 5 runs (168 atoms): 98 to 130 s each on 32 vCPUs (AMD EPYC).", "r²SCAN band edges of a bulk crystal in our DFT code, 4 runs (2 atoms): 4 to 11 s each on 16 vCPUs (AMD EPYC).", "HSE06 band edges of a bulk crystal in our DFT code, 2 runs (2 atoms): 6 to 9 s each on 16 vCPUs (AMD EPYC)."]}